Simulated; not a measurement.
{"formula": "MnFeCuGe2", "space_group": "Pmma", "property": "plasma frequency and Fermi velocity", "method": {"name": "r²SCAN", "program": "The DFT code and BoltzTraP2 26.3.1", "known_error": "In our tests on 28 metals, its plasma frequencies missed the measured ones by 13% in the median and were mostly too high, most of all in the magnets Fe and FeSn, at 1.7 and 2.6 times the measured."}, "notes": ["BoltzTraP2 interpolated the bands from 648 irreducible k-points. The sums over the Fermi surface are at 300 K, without spin–orbit coupling. The plasma frequency is Drude's, unscreened. All electrons are taken to have one mean free path λ, which isn't calculated. Correlations that make electrons heavier are left out.", "These are the figures of the magnetic order that is given, and can change much with that order.", "The remaining notes are on the crystal's structure and ground state.", "r²SCAN puts the magnetic metals Cr, Fe and Co too low in energy beside many of their compounds, so one that has been made can seem unstable, most of all where that element is among its competing phases.", "r²SCAN can give a metal moments that are too large, or that the real one lacks, and can choose the wrong order."], "values": {"plasma_frequency_eV": 4.3, "rms_fermi_velocity_1e5_m_per_s": 4.68, "resistivity_times_mean_free_path_1e-16_ohm_m2": 14.9, "lowest_plasma_frequency_eV": 3.49, "highest_plasma_frequency_eV": 5.25, "resistivity_times_mean_free_path_along_best_axis_1e-16_ohm_m2": 10.8, "resistivity_times_mean_free_path_along_worst_axis_1e-16_ohm_m2": 22.3, "spin_polarisation_of_current_percent": 63}, "structure": {"cell": {"a": 5.078, "b": 4.032, "c": 6.786}, "sites": [["Mn", "2a", 0, 0, 0], ["Fe", "2e", 0.25, 0, 0.3333], ["Cu", "2d", 0, 0.5, 0.5], ["Ge", "2e", 0.25, 0, 0.6843], ["Ge", "2f", 0.25, 0.5, 0.1303]], "relaxed_in": "r²SCAN", "starting_structure": "a calculated one, made by putting other elements into a structure from the Materials Project or the Crystallography Open Database and relaxing it with the learned potential PET-OMat"}, "ground_state": {"method": "r²SCAN", "program": "dft", "energy_above_hull_meV_per_atom": 72, "magnetic_order": "ferromagnetic"}, "notes_on_the_results": {"notes": ["The plasma frequency is 5.25 eV along b, 3.98 along a and 3.49 along c, with a root mean square of 4.30.", "The resistivity times λ is 10.8 × 10⁻¹⁶ Ω m² along b, 15.8 along a and 22.3 along c, with a harmonic mean of 14.9.", "The mean plasma frequency is 3.88 eV for the majority spin and 1.86 eV for the minority spin, which add in squares. In these sums the two spins have 0.19 and 0.26 states per eV and atom, with root-mean-square velocities of 6.55 and 2.64 × 10⁵ m/s. With one relaxation time, the current's spin polarisation is 63%, in favour of the majority spin."]}, "run_times": {"this_property": ["r²SCAN single point with band energies, 6 runs (10 atoms, 672 k-points, spin-polarised): from 21 s (bands at 105 k-points) to 43 s (bands at 320 k-points) on 16 vCPUs (AMD EPYC), summing to 3.0 min.", "BoltzTraP2, band interpolation and Boltzmann transport, 3 runs (10 atoms): from 9 s (14 bands, 105 irreducible k-points) to 22 s (16 bands, 648 irreducible k-points) on 4 vCPUs (Intel Xeon), summing to 43 s.", "Together these used 51 vCPU-minutes."]}}